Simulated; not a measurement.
{"formula": "Rb2Se5", "space_group": "P2_12_12_1", "property": "surface energy and band edges", "of": {"face": "(1 0 0)", "termination": "half a plane of Se, with Rb at 0.94 Å beneath it as cut"}, "method": {"name": "r²SCAN+rVV10 on a slab, with HSE06 for the band edges that are marked so", "program": "dft", "known_error": "In our tests on ten faces, ionisation energies were on average 0.4 eV off in HSE06 and 0.8 in r²SCAN, and up to 1.1 and 1.7 too low (MgO), and seven faces' affinities 0.3 and 0.4 eV off on average, and up to 0.9 and 1.2; the surface energy is untested."}, "notes": ["The band edges are the crystal's own, and leave out the face's states in the gap.", "The cut leaves half of one plane on each side, and a face that ends in a whole plane can have very different values.", "The cut breaks 14.0 Rb–Se (3.47 to 3.74 Å) and 1.6 Se–Se (2.39 Å) bonds per nm², for the two new faces together.", "The slab is bare and stoichiometric. A learned potential (PET-OMat) chose its cut and starting positions, from which r²SCAN+rVV10 relaxed it, with its middle held. A reconstruction may have been missed."], "caution": "Some of these results are doubtful; see the notes after them.", "structure": {"cell": {"a": 6.813, "b": 7.134, "c": 18.022}, "sites": [["Rb", "4a", 0.0895, 0.2448, 0.1595], ["Rb", "4a", 0.1143, 0.4152, 0.5101], ["Se", "4a", 0.0371, 0.624, 0.7958], ["Se", "4a", 0.0742, 0.747, 0.163], ["Se", "4a", 0.0781, 0.361, 0.8752], ["Se", "4a", 0.0975, 0.9212, 0.5158], ["Se", "4a", 0.2476, 0.8587, 0.8473]], "relaxed_in": "r²SCAN+rVV10", "starting_structure": "a measured one from the Crystallography Open Database", "slab": {"atoms": 84, "thickness_A": 20.4, "surface_cell": {"a": 7.13, "b": 18.02, "gamma": 90.0}}}, "values": {"surface_energy_J_per_m2": 0.33, "ionisation_energy_eV": 4.59, "electron_affinity_eV": 3.51, "ionisation_energy_hse06_eV": 4.94, "electron_affinity_hse06_eV": 3.29, "gap_at_face_eV": 0.25, "filled_surface_states_above_valence_top_eV": 0.31, "empty_surface_states_below_conduction_bottom_eV": 0.52, "tensile_surface_stress_averaged_over_directions_N_per_m": 0.3, "outer_atoms_move_out_from_slab_middle_A": {"Se": -0.05}}, "ground_state": {"method": "r²SCAN+rVV10", "program": "dft", "energy_above_hull_meV_per_atom": 0, "magnetic_order": "none"}, "notes_on_the_results": {"notes": ["Relaxing forms new Se–Se bonds of 2.35 Å in place of severed ones.", "Another cut of this face, which the learned potential puts about as low or lower, wasn't calculated to the end or failed a check.", "The remaining notes are on the crystal's structure and ground state.", "At its size, the gap in r²SCAN+rVV10 is typically 20 to 40% too narrow, by our tests, and can be under half the real one."]}, "run_times": {"this_property": ["The learned potential PET-OMat, first guess at the structure, which DFT may not use (28 atoms): 15 s on 4 vCPUs (Intel Xeon).", "The learned potential PET-OMat, screening and relaxations of candidate slabs, 3 runs (at most 128 atoms): from 2.6 min (1 face) to 9.7 min (13 faces) on 16 vCPUs, summing to 15 min.", "r²SCAN+rVV10 relaxation in a fixed cell, 7 runs (cell with vacuum): from 30 s (28 atoms, 9 k-points, 8 steps) to 3.1 min (56 atoms, 3 k-points, 23 steps) on 16 vCPUs, summing to 11 min.", "r²SCAN+rVV10 relaxation in a fixed cell (56 atoms, 3 k-points, cell with vacuum, 12 steps): 6.0 min on 4 vCPUs (Intel Xeon 6975P-C).", "r²SCAN+rVV10 relaxation in a fixed cell (56 atoms, 3 k-points, cell with vacuum, 9 steps): 6 s on one H100 GPU.", "r²SCAN+rVV10 single point, 9 runs (cell with vacuum): from 14 s (28 atoms, 9 k-points) to 3.0 min (84 atoms, 8 k-points) on 16 vCPUs, summing to 8.1 min.", "r²SCAN+rVV10 single point, 7 runs: from 43 s (28 atoms, 18 k-points) to 5.4 min (56 atoms, 6 k-points, cell with vacuum) on 4 vCPUs, summing to 13 min.", "r²SCAN+rVV10 single point with band energies, 5 runs: from 23 s (28 atoms, 18 k-points, bands at 1 k-point) to 7.2 min (84 atoms, 8 k-points, bands at 10 k-points, cell with vacuum) on 16 vCPUs (Intel Xeon), summing to 18 min.", "r²SCAN+rVV10 single point with band energies (28 atoms, 12 k-points, bands at 1 k-point): 52 s on 4 vCPUs (Intel Xeon).", "HSE06 single point with band energies (28 atoms, 12 k-points, bands at 4 k-points): 3.5 min on 32 vCPUs (Intel Xeon).", "HSE06 single point, 4 runs (cell with vacuum): from 37 s (28 atoms, 4 k-points) to 5.4 min (56 atoms, 3 k-points) on 16 vCPUs, summing to 8.8 min.", "Together these used 20 vCPU-hours and 6 s of an H100.", "These runs were for 5 cuts of its faces together."]}}